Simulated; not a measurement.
{"formula": "Rb6CaI8", "space_group": "R-3", "property": "effective masses", "method": {"name": "r²SCAN+rVV10 without spin–orbit coupling or phonons, as the bare bands' conductivity masses, averaged over each edge's carriers at 300 K", "program": "The DFT code and BoltzTraP2 26.3.1", "known_error": "We have no test on bands as narrow as its holes', whose masses depend strongly on the functional, and whose real carriers often hop as small polarons, while in our tests the electrons' masses of 12 semiconductors were 8% off HSE06's."}, "notes": ["A carrier's mass is the harmonic mean over directions.", "The distance to the next band is the least at one k-point, among the states within 0.1 eV of the edge.", "Spin–orbit coupling on its heavy atoms can change the masses markedly.", "Values are capped at 50 mₑ. A heavier mass is only rough, and the interpolation's noise can make it far too light.", "Coordinates of k are in the reciprocal axes of the conventional cell.", "The remaining notes are on the crystal's structure and ground state.", "The gap of a halide in r²SCAN+rVV10 is typically 25 to 35% too narrow, by our tests.", "With spin–orbit coupling a gap in r²SCAN+rVV10 is usually too narrow, so it needn't be nearer the real one than the gap without."], "caution": "Some of these results are doubtful; see the notes after them.", "structure": {"cell": {"a": 10.614, "c": 21.148}, "sites": [["Rb", "18f", 0.0157, 0.4044, 0.9207], ["Ca", "3a", 0, 0, 0], ["I", "6c", 0, 0, 0.3425], ["I", "18f", 0.008, 0.2475, 0.0849]], "relaxed_in": "r²SCAN+rVV10", "starting_structure": "a calculated one from the Alexandria database"}, "values": {"electron_mass_mₑ": 0.37, "electron_masses_by_direction_mₑ": {"in the ab plane": 0.38, "along c": 0.35}, "electron_density_of_states_mass_mₑ": 0.36, "effective_density_of_conduction_states_at_300_K_per_cm3": 5.4e+18, "conduction_bottom_at": "Γ", "distance_to_the_next_conduction_band_eV": 0.62, "hole_mass_mₑ": 11, "hole_masses_by_direction_mₑ": {"in the ab plane": 7.6, "along c": "over 50"}, "hole_density_of_states_mass_mₑ": 14, "effective_density_of_valence_states_at_300_K_per_cm3": 1.4e+21, "valence_top_at": "near k = (0.33, −0.25, 0.33)", "distance_to_the_next_valence_band_eV": 0.0}, "ground_state": {"method": "r²SCAN+rVV10", "program": "dft", "energy_above_hull_meV_per_atom": 24, "magnetic_order": "none"}, "notes_on_the_results": {"notes": ["Holes, whose edge lies at a point near k = (0.33, −0.25, 0.33): 7.63 mₑ in the ab plane and 67 along c, with a harmonic mean of 10.8. Their density-of-states mass, with all bands and valleys, is 14.4 mₑ. At the edge's own wavevector, the next band lies 0.11 eV lower. Among the states within 0.1 eV of the edge, that vertical distance falls to zero.", "With spin–orbit coupling the valence top is at Γ, so the holes' masses may differ from these."]}, "run_times": {"this_property": ["r²SCAN+rVV10 single point with band energies, 6 runs (15 atoms, 3×3×3 k-mesh): from 5 s (bands at 16 k-points) to 45 s (bands at 320 k-points) on 16 vCPUs (AMD EPYC), summing to 2.3 min.", "r²SCAN+rVV10 single point with band energies (15 atoms, 3×3×3 k-mesh, bands at 1 k-point): 19 s on 4 vCPUs (Intel Xeon).", "BoltzTraP2, band interpolation and Boltzmann transport (15 atoms, 9 bands, 411 irreducible k-points): 9 s on 4 vCPUs (AMD EPYC).", "Together these used 39 vCPU-minutes."]}}